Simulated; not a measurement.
{"formula": "TcCl2F2", "space_group": "Immm", "property": "magnetic ground state among collinear orders", "method": {"name": "r²SCAN+rVV10", "program": "dft", "known_error": "On insulators without a U in our tests, it told rightly whether a magnet has a net moment or is an antiferromagnet in 124 of 135, missed measured ordered moments by 0.4 μB on average, and gave an order to 9 of 22 that really have none. Its competing phases and elements may have used any of our builds. Put on one zero, their energies agreed within 0.13 meV per atom in nine of ten, but about one magnetic run in fifty ended in another state."}, "notes": ["The moments are spins alone, and a site's is that within a sphere whose radius is about 0.4 of its atom's shortest bond. That holds only a third to three quarters of a 4d or 5d ion's spin.", "Without a U, the gap in r²SCAN+rVV10 of a compound with moments on an open d shell can be several times too narrow."], "caution": "Some of these results are doubtful; see the notes after them.", "structure": {"cell": {"a": 6.461, "b": 7.347, "c": 7.294}, "sites": [["Tc", "4e", 0.2199, 0, 0], ["Cl", "4g", 0, 0.2526, 0], ["Cl", "4h", 0, 0.2852, 0.5], ["F", "8m", 0.2252, 0, 0.2601]], "relaxed_in": "r²SCAN+rVV10", "starting_structure": "a calculated one from the Alexandria database"}, "values": {"magnetic_order": "antiferromagnetic", "kind_of_order_is_decided_in_this_method": true, "net_moment_μB_per_formula_unit": 0.0, "site_moments_μB": {"Tc": [1.31, -1.31], "F": [0.15, -0.15]}, "list_of_orders": [{"order": "the ground state's order (spins opposed in all of the Tc–Tc pairs at 2.84 Å, all at 3.62 Å and none at 5.19 Å)", "energy_meV_per_magnetic_atom": -158}, {"order": "spins opposed in all of the Tc–Tc pairs at 2.84 Å, all at 3.62 Å and all at 5.19 Å", "energy_meV_per_magnetic_atom": -156}, {"order": "spins opposed in all of the Tc–Tc pairs at 2.84 Å, none at 3.62 Å and half at 5.19 Å", "energy_meV_per_magnetic_atom": -152}, {"order": "spins opposed in none of the Tc–Tc pairs at 2.84 Å, all at 3.62 Å and half at 5.19 Å", "energy_meV_per_magnetic_atom": -12.7}, {"order": "parallel spins", "energy_meV_per_magnetic_atom": 0}]}, "ground_state": {"method": "r²SCAN+rVV10", "program": "dft", "energy_above_hull_meV_per_atom": 63}, "notes_on_the_results": {"notes": ["By their coarse meshes of k-points, the list's energies can be several meV off.", "Spins are opposed in all of the Tc–Tc pairs at 2.84 Å and in all at 3.62 Å. The spins form alternating (100) layers, 3.2 Å apart.", "This is the lowest state found from 20 collinear starts. The list's distances and energies, per Tc, are from rougher runs with fewer k-points, on one structure close to the final one. With the two compared states relaxed and with the full k-points, this state lies 61 meV per Tc below parallel spins. The list leaves out further states, from −7.7 up. In the list, the state at 0 is a metal."]}}